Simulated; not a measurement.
{"formula": "LaNiAuAl5", "space_group": "Imm2", "property": "Bader charges", "method": {"name": "r²SCAN, with Bader's analysis of the density", "program": "our DFT code", "known_error": "In our tests on over 100 crystals, our DFT code's and VASP's mean charges of an element differed by 0.01 e in the median, and by about 0.3 e at most, in perchlorates, where our DFT code's match a calculation with all the electrons."}, "notes": ["Sites are numbered by element in the order of the structure's list, and are given only where an element's atoms differ by 0.05 e or more.", "A Bader charge is not an oxidation state: in a salt it's usually smaller, and in an alloy it also counts how the atoms share the space.", "Our own script averages the atoms' charges, and gives any maximum of the density on a bond between two like atoms of a non-metal or metalloid to those atoms.", "Electrons between the atoms, as in an electride, count as an atom's unless the density has a maximum there.", "The values leave out spin–orbit coupling."], "values": {"mean_charges_e": {"La": 1.48, "Ni": -3.38, "Au": -3.66, "Al": 1.11}, "charges_of_unlike_sites_e": {"Al1": 1.22, "Al2": 1.14, "Al3": 1.03}, "mean_basin_volumes_Å3": {"La": 22.6, "Ni": 28.2, "Au": 35.4, "Al": 11.8}}, "structure": {"cell": {"a": 4.093, "b": 7.239, "c": 9.805}, "sites": [["La", "2a", 0, 0, 0], ["Ni", "2b", 0, 0.5, 0.2473], ["Au", "2b", 0, 0.5, 0.7638], ["Al", "2b", 0, 0.5, 0.0159], ["Al", "4d", 0, 0.1786, 0.6625], ["Al", "4d", 0, 0.199, 0.3556]], "relaxed_in": "r²SCAN", "starting_structure": "a calculated one from the Open Quantum Materials Database"}, "ground_state": {"method": "r²SCAN", "program": "our DFT code", "energy_above_hull_meV_per_atom": 56, "magnetic_order": "none"}, "run_times": {"this_property": ["Our DFT code, r²SCAN single point with Bader charges (8 atoms, 576 k-points): 52 s on 4 vCPUs (AMD EPYC)."]}}